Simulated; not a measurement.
{"formula": "Sr2IrO4", "space_group": "I4_1/acd", "property": "band gap", "method": {"name": "HSE06, without phonons or spin–orbit coupling", "program": "dft", "known_error": "In our one test on a magnet of a 4d or 5d metal HSE06's gap was about 2 eV wider than the measured one, and in 44 magnetic insulators of 3d metals it missed by 0.7 eV on average."}, "notes": ["The least direct gap is taken within one spin.", "HSE06's band edges were sought on its k-mesh, at points where the ground state's bands lie at or near their edges, and where its own levels pointed to a narrower gap. So a place that symmetry doesn't fix is usually taken from those bands, and is only rough.", "HSE06 with spin–orbit coupling isn't set up here for magnets.", "Spin–orbit coupling, which is left out, may change this gap.", "An atomic sphere holds only a third to three quarters of a 4d or 5d ion's spin.", "Coordinates of k are in the reciprocal axes of the conventional cell.", "The remaining notes are on the crystal's structure and ground state.", "Without a U, r²SCAN can turn an insulating oxide or halide with moments into a metal.", "The magnetic orders were compared without spin–orbit coupling, which is strong on Ir, and can change which is lowest.", "r²SCAN can give a metal moments that are too large, or that the real one lacks, and can choose the wrong order."], "caution": "Some of these results are doubtful; see the notes after them.", "structure": {"origin_choice": 2, "cell": {"a": 5.477, "c": 25.912}, "sites": [["Sr", "16d", 0, 0.25, 0.0504], ["Ir", "8a", 0, 0.25, 0.375], ["O", "16d", 0, 0.25, 0.2953], ["O", "16f", 0.1954, 0.4454, 0.125]], "relaxed_in": "r²SCAN", "starting_structure": "a measured one from the Crystallography Open Database"}, "values": {"band_gap_eV": 0.92, "gap_type": "indirect", "valence_top_at": "near k = (0.25, 0, 0.25)", "conduction_bottom_at": "near k = (0.5, 0, 0)", "least_direct_gap_eV": 1.1, "least_direct_gap_at": "near k = (0.35, 0.13, 0.06)", "band_gap_with_spin_orbit_eV": null, "sizes_of_the_largest_moments_within_atomic_spheres_μB": {"Ir": 0.49, "O": 0.11}}, "measured": ["The measured optical gap is 0.41 eV, for light polarised in the basal plane, a linearly extrapolated onset of absorption, at 10 K, by reflectance spectroscopy, on a single crystal, taken here to be of the form with space group I4_1/acd (Moon et al., arXiv:0910.4377, 2009).", "A measured optical gap includes the effect of vibrations, which usually narrow it, by as much as 1 eV in the widest gaps. The exciton's binding lowers it too, and only some calculations include that. It can lie above a calculated one where the gap is indirect or forbidden, or where it is read from a Tauc plot, which depends on the kind of transition that is assumed.", "Measured: band gap 0.24 eV.", "Measured: band gap 0.62 eV (charge gap, approximate).", "Measured: ordered moment 0.208 μB (for Ir, at 4 K, by neutron diffraction, on a single crystal).", "Measured: ordered moment 0.208 μB (tetragonal layered perovskite, single crystal, for Ir, 4 K, single-crystal neutron diffraction).", "Measured: ordered moment 0.29 μB (single-layer Ruddlesden-Popper, tetragonal, for Ir, neutron powder diffraction).", "Measured: smallest direct gap 0.43 eV (layered perovskite, K2NiF4-derived, single crystal, 10 K, spectroscopic ellipsometry)."], "ground_state": {"method": "r²SCAN", "program": "dft", "energy_above_hull_meV_per_atom": 7, "band_gap_eV": 0.0, "band_gap_with_spin_orbit_eV": 0.0, "magnetic_order": "ferromagnetic", "kind_of_order_is_decided_in_this_method": false}, "notes_on_the_results": {"notes": ["At their nearest, the two edges' k-points lie 0.29 Å⁻¹ apart.", "Both edges belong to the minority spin.", "HSE06's state is the lower of two that were found with the d or f orbitals filled differently, by 8 meV per atom.", "HSE06 can hold up moments and open a false gap in a compound of a 4d or 5d metal that is really a metal, as many ruthenates and molybdates are.", "The structure was relaxed as a metal's, since r²SCAN leaves it no gap.", "The remaining notes are on the crystal's structure and ground state.", "The magnetic order is undecided, since the lowest states are too close to rank with confidence.", "The Ir ions lie on a symmetry axis and, by a rough count from the net moment, may have their d level partly filled. Uniform strains that split it led to no clearly lower state, but no run started from a Jahn–Teller distortion that alternates from ion to ion. So r²SCAN could have missed a gap that needs such a distortion, or an order of the orbitals or charges.", "The ground state's Fermi level lies about 0.7 eV below a gap of about 0.8 eV, with 4 holes between them for every 28 atoms.", "Spin–orbit coupling takes the ground state's density of states at the Fermi level from 0.34 to 0.26 per eV per atom.", "Spin–orbit coupling takes the ground state's largest spin moment from 0.44 to 0.09 μB."]}, "run_times": {"this_property": ["HSE06 single point with band energies, 4 runs (28 atoms, 75 k-points, spin-polarised): from 8.6 min (bands at 14 k-points) to 18 min (bands at 7 k-points) on 32 vCPUs (AMD EPYC), summing to 55 min.", "PBEsol+U single point, 4 runs (28 atoms, 9 k-points, spin-polarised): 21 to 86 s each on 4 vCPUs (Intel Xeon), summing to 2.8 min.", "PBEsol+U search for the lowest filling of the orbitals (28 atoms, 9 k-points, spin-polarised, light settings): 7.3 min on 4 vCPUs (Intel Xeon).", "Together these used 30 vCPU-hours."]}}